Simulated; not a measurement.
{"formula": "Ce3AlVS7", "space_group": "P6_3", "property": "relaxed structure and formation energy", "method": {"name": "r²SCAN", "program": "dft", "known_error": "On compounds other than oxides and halides in our tests, it missed measured formation enthalpies by 0.06 eV per atom and volumes by 1.6% on average."}, "notes": ["A learned potential took the relaxation's first steps, and DFT finished it. No distortion of lower symmetry was looked for, except any that an order of spins or orbitals brings, so the crystal may be unstable against one.", "The hull is built from a list of measured and predicted phases of these elements, in the same method. Most of those were relaxed by a learned potential and then loosely by DFT, which in a few left the potential's cell as it was.", "In our tests the cohesive energies of 22 transition metals missed by 0.4 eV per atom on average, and a compound carries its elements' errors in proportion.", "A label such as S1 counts that element's sites, in the structure's order.", "The formation energy is relative to fcc Ce, fcc Al, bcc V and orthorhombic S₈.", "Our list of phases has no other structure of this formula, so none was compared.", "r²SCAN leaves the 4f electron of trivalent Ce at the Fermi level, which can make an insulator a metal. A partly filled 4f shell has several states in r²SCAN, and a calculation can end in one that is up to 0.1 eV per atom above the lowest.", "r²SCAN can choose the wrong magnetic order, or give one to a crystal that really has none.", "The moment on Ce is the spin alone, without the orbital moment, which opposes the spin and is usually larger."], "caution": "Some of these results are doubtful; see the notes after them.", "values": {"formation_energy_eV_per_atom": -2.045, "energy_above_hull_meV_per_atom": 0, "cohesive_energy_eV_per_atom": 5.45, "band_gap_eV": 0.94, "gap_is_direct": false, "least_direct_gap_eV": 0.95, "density_g_per_cm3": 4.47, "volume_Å3_per_atom": 22.38, "magnetic_order": "antiferromagnetic", "kind_of_order_is_decided_in_this_method": false, "net_moment_μB_per_formula_unit": 0.0, "dimensions_of_bonding": 3, "is_polar": true, "nearest_neighbours_Å": {"Al–S": 2.23, "V–S": 2.52, "Ce–S": 2.87}, "neighbours": {"Ce": "8 S (7 at 2.87 to 3.06 and 1 at 3.73 Å), 1 V at 3.48 Å and 1 Al at 3.65 Å [1 more S at 4.13 Å]", "Al": "4 S (1 at 2.23 and 3 at 2.25 Å) [AlS₄ tetrahedron, angles 105 to 113°]", "V": "6 S (3 at 2.52 and 3 at 2.54 Å), 2 V at 3.07 Å and 3 Ce at 3.48 Å [VS₆ octahedron, angles 86 to 93°]", "S1": "1 Al at 2.23 Å and 3 Ce at 2.89 Å", "S2": "2 V at 2.52 and 2.54 Å (75° apart) and 4 Ce (3 at 2.88 to 2.94 and 1 at 3.73 Å)", "S3": "1 Al at 2.25 Å and 3 Ce (1 at 2.87, 1 at 2.94 and 1 at 3.06 Å)"}, "lowest_mixture_of_other_formulas": [{"formula": "Ce9Al5S21", "space_group": "R3", "share_of_atoms": 0.583, "formation_energy_eV_per_atom": -2.037, "structure_is_by_analogy": true}, {"formula": "Ce2S3", "space_group": "Pnma", "share_of_atoms": 0.25, "formation_energy_eV_per_atom": -2.422, "structure_is_from": "the Materials Project"}, {"formula": "VS", "space_group": "P6_3/mmc", "share_of_atoms": 0.167, "formation_energy_eV_per_atom": -1.319, "structure_is_from": "the Materials Project"}], "energy_above_that_mixture_meV_per_atom": -31}, "structure": {"cell": {"a": 10.044, "c": 6.147}, "sites": [["Ce", "6c", 0.1476, 0.3757, 0], ["Al", "2b", "1/3", "2/3", 0.4222], ["V", "2a", 0, 0, 0.3179], ["S", "2b", "1/3", "2/3", 0.7843], ["S", "6c", 0.0928, 0.2293, 0.5703], ["S", "6c", 0.0981, 0.5768, 0.2774]], "relaxed_in": "r²SCAN", "before_relaxation": {"source": "a calculated one from the Materials Project", "space_group": "P6_3", "cell": {"a": 10.018, "c": 5.999}, "sites": [["Ce", "6c", 0.1405, 0.3731, 0], ["Al", "2b", "1/3", "2/3", 0.4241], ["V", "2a", 0, 0, 0.3028], ["S", "2b", "1/3", "2/3", 0.7929], ["S", "6c", 0.0863, 0.2258, 0.5554], ["S", "6c", 0.0978, 0.5818, 0.2782]]}}, "notes_on_the_results": {"notes": ["Through its 8 S, Ce shares faces with 2 Ce and 2 V, edges with 4 Ce and 1 Al, and corners with 6 Ce, 2 Al and 2 V. Through its 4 S, Al shares edges with 3 Ce, and corners with 6 Ce. Through its 6 S, V shares faces with 6 Ce and 2 V, and corners with 6 Ce.", "The relaxed crystal is itself among the listed phases, one from the Materials Project, and the Materials Project or the COD lists a sample in its space group.", "The magnetic order is undecided, since the lowest states are too close to rank with confidence.", "The band gap is indirect, from Γ to H. The least direct gap lies at Γ.", "Beside the open 4f shell of trivalent Ce, the gap in r²SCAN usually opens at the 4f levels, and one of this size was typically a third of HSE06's in our tests."]}, "run_times": {"relaxation_and_ground_state": ["The learned potential PET-OMat, first guess at the structure, which DFT may not use (24 atoms): 9 s on 4 vCPUs (AMD EPYC).", "r²SCAN single point, 2 runs (24 atoms): 91 s (45 k-points, light settings) and 14 min (36 k-points, spin-polarised) on 4 vCPUs (AMD EPYC).", "r²SCAN single point, 35 runs (spin-polarised): from 2.8 min (24 atoms, 45 k-points, light settings) to 66 min (48 atoms, 36 k-points, light settings) on 16 vCPUs, summing to 9.8 h.", "r²SCAN relaxation, with its SCF unconverged, 3 runs (24 atoms, 45 k-points, spin-polarised): 2.7 to 3.4 min each on 16 vCPUs (AMD EPYC), summing to 9.5 min.", "r²SCAN relaxation, 3 runs (24 atoms, 45 k-points, spin-polarised): from 18 min (7 steps) to 36 min (9 steps) on 16 vCPUs (AMD EPYC), summing to 87 min.", "r²SCAN single point, with its SCF unconverged, 5 runs (24 atoms, spin-polarised): from 4.4 min to 27 min (both of those: 45 k-points, light settings) on 16 vCPUs (AMD EPYC), summing to 49 min.", "r²SCAN single point with band energies, with its SCF unconverged, 2 runs (24 atoms, 72 k-points, spin-polarised): 3.9 min (bands at 69 k-points) and 4.9 min (bands at 51 k-points) on 16 vCPUs (AMD EPYC).", "r²SCAN single point with band energies, 2 runs (24 atoms, 72 k-points, spin-polarised): 8.5 min (bands at 51 k-points) and 10 min (bands at 69 k-points) on 16 vCPUs (AMD EPYC).", "Together these used 204 vCPU-hours."]}}